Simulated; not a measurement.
{"formula": "Ag2Al2Se3S", "space_group": "C2", "property": "point defect", "of": {"defect": "S vacancy"}, "method": {"name": "HSE06 supercell at one k-point, with the atoms held where r²SCAN left them after a search in PBEsol, and corrected for its size", "program": "VASP 6.6.1, with our DFT code for the band gap and the permittivities, and pydefect 0.10.1 for the correction", "known_error": "Seven anion vacancies' levels were 0.5 eV from measured ones on average."}, "notes": ["Charges from +2 to −2 were calculated, in a supercell of 48 atoms whose images lie 10.9 Å apart. There, at one mean-value k-point, away from Γ, VASP relaxed 13 defect structures with PBEsol, and then, with r²SCAN, the best at each charge that the defect held. A relaxation stops, often at its first step in the second functional, once it is predicted to gain under 4 meV more in the first or 8 meV in the second, and that gain is counted. One that runs out of steps may have up to 50 meV left. The size correction (after Kumagai and Oba) uses a static permittivity of 8.0 to 8.5 by axis.", "Only the nearest neighbours are listed, so longer bonds may be left out.", "The remaining notes are on the crystal's structure and ground state.", "r²SCAN puts Cu's and Ag's filled d levels too high, so such a compound's gap is typically 0.6 to 1.1 eV too narrow, and can close."], "caution": "Some of these results are doubtful; see the notes after them.", "values": {"host_band_gap_eV": 2.5, "stable_charges": [2, 0, -1], "transition_levels": [{"charges": "+2/0", "above_valence_band_eV": 0.84, "below_conduction_band_eV": 1.66}, {"charges": "0/-1", "above_valence_band_eV": 2.26, "below_conduction_band_eV": 0.24}]}, "structure": {"cell": {"a": 12.223, "b": 5.982, "c": 5.883, "beta": 118.28}, "sites": [["Ag", "4c", 0.1158, 0, 0.8415], ["Al", "4c", 0.1233, 0.489, 0.3775], ["Se", "2a", 0, 0.7069, 0], ["Se", "4c", 0.2539, 0.7348, 0.7204], ["S", "2b", 0, 0.296, 0.5]], "relaxed_in": "r²SCAN", "starting_structure": "a calculated one from the Open Quantum Materials Database"}, "ground_state": {"method": "r²SCAN", "program": "our DFT code", "energy_above_hull_meV_per_atom": 3, "magnetic_order": "none"}, "notes_on_the_results": {"notes": ["VASP then ran HSE06 on four of the defect's structures and on the perfect cell, with the atoms held. Those are the states that were stable in r²SCAN or might become so, and the hybrid hasn't tested any other charge. The valence-band top is the perfect cell's highest level, moved by r²SCAN's step from its k-point to the true top, and the gap of 2.5 eV is HSE06's by our DFT code.", "As the Fermi level rises through the gap, the defect's charge goes from +2 to 0, then −1. (+2/0) lies 0.84 eV above the valence-band top and 1.66 eV below the conduction-band bottom. It takes more than one electron at once (negative U), and there the charge +1 lies 1.12 eV higher. (0/−1) lies 2.26 eV above the valence-band top and 0.24 eV below the conduction-band bottom.", "Counting from the valence-band top, the study from r²SCAN's energies, in the same gap, has (+2/0) at 0.73 eV; (0/−1) at 2.23 eV.", "At a charge of +2, its 2 nearest Al (at first 2.27 Å away) move about 0.95 Å outwards, and its 2 nearest Ag (at first 2.55 Å away) move about 0.9 Å outwards. At a charge of 0, one Ag atom nearby moves 1.2 Å towards the site, and then has 1 Ag at 2.67 Å, 2 Se at 2.74 to 2.97 Å and 2 Al at 2.83 to 2.88 Å, while one other Ag atom moves 1.2 Å towards the site. At a charge of −1, with one unpaired electron and 75% of the atoms' spin on two Al, two Ag and two Se, one Ag atom nearby moves 1.3 Å towards the site, and then has 2 Al at 2.64 to 2.95 Å, 1 Ag at 2.68 Å and 2 Se at 2.75 to 3.07 Å, while one other Ag atom moves 1.3 Å towards the site.", "HSE06 often makes so wide a gap too narrow, by a few tenths of an eV or, in the widest, by over 2 eV, so levels may lie further from one edge or both than is given, and one just inside the true gap may be missed."]}, "run_times": {"this_property": ["Our DFT code, r²SCAN single point (8 atoms, 60 k-points): 11 s on 4 vCPUs (AMD EPYC).", "Our DFT code, HSE06 single point with band energies (8 atoms, 60 k-points, bands at 3 k-points): 76 s on 16 vCPUs (AMD EPYC).", "Our DFT code, r²SCAN single point with band energies (8 atoms, 5×5×5 k-mesh, bands at 4 k-points): 15 s on 4 vCPUs (AMD EPYC).", "Our DFT code, r²SCAN DFPT Γ-point phonons, permittivity and Born charges with their ground state (8 atoms, 75 k-points, further k-points of its own for the field's response): 47 s on 16 vCPUs (AMD EPYC).", "pydefect, finite-size charge corrections, 17 runs: 2 to 3 s each on 4 vCPUs, summing to 38 s.", "Its runs, timed or not, include those on the perfect crystal, and the semilocal search for the defect's structures."]}}